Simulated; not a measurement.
{"property": "hyperfine couplings of a paramagnetic defect, as ESR and ENDOR would see them", "host": "3C-SiC", "formula": "SiC", "defect": "a vacancy of C next to a vacancy of C", "symbol": "v_C–v_C", "charge": 1, "spin_S": "1/2", "method": "Every coupling is calculated by DFT, and not measured, in the plane-wave PAW program VASP 6.6.1 (a patched build), with the tensors as in Szász, Hornos, Marsman and Gali (Phys. Rev. B 88, 075202). Each is under its method's name: the screened hybrid HSE06; DD-PBE0, an unscreened hybrid with a share of 1/ε∞ = 0.153 of exact exchange (with ε∞ from r²SCAN in our DFT code); the meta-GGA r²SCAN; or the GGA PBEsol. With less exact exchange a trapped carrier tends to spread further. The cell has 216 sites, on r²SCAN's lattice from our DFT code, with the Γ point alone, a cutoff of 400 eV and the PAW files C and Si_GW. The starting structure and the spin came from an earlier search over sites, shapes and spins, in r²SCAN and HSE06 in our DFT code. HSE06 relaxed it at that spin, aiming at forces under 0.05 eV/Å. Each method was then made self-consistent at that one structure and spin, from HSE06's orbitals. The contact term includes VASP's perturbative term for the core's polarisation at C, which VASP finds with a GGA's potential in every method. It leaves out the frozen core's polarisation at Si. The calculation is scalar-relativistic, with no spin–orbit coupling, and so has no g shift and no orbital term. It has no vibrations either. Nuclear spins, moments and abundances are from EasySpin's table, after Stone (IAEA INDC(NDS)-0658 and 0650).", "lab_check": "For nuclei other than transition-metal guests' own, the method passed its check against 73 measured couplings of 45 centres: HSE06's median error in a coupling's size was 7%, with 65 within 30%. DD-PBE0's was 7%, r²SCAN's 10% and PBEsol's 19%. HSE06's median error in 16 measured quadrupole couplings' sizes was 8%, and 58 of 71 centres had the point group of their source's model. Signs weren't checked, and many of the measured values were read from abstracts or from others' tables. Another 8 measured centres have no finished calculation.", "known_error": "In tests in HSE06 on a few centres, the largest coupling of the atom with the most spin changed by up to 7% in a cell twice as large (5 centres, in SiC, AlN, Si₃N₄ and HfO₂), by up to 3% with a higher cutoff and finer grids (9 centres), and by under 1% when relaxed further (10). In the first two of those tests, weaker couplings changed by up to 11% and 6%. All of those were at the Γ point. For five more centres in smaller cells of InGaZnO₄, In₂O₃ and ZnO, three of them at a mean-value point, the higher cutoff and finer grids changed none by over 4%. In narrower gaps the spin reaches further, and the errors are larger: for Se⁺ in Si, in PBEsol, 512 sites on a mesh changed the nearest Si's coupling by about 20%, and a weaker one by over a factor of two. Each PAW file was tested on a few small radicals or free ions, against all-electron X2C in PySCF in the same functional, with the coupling's operator by our own code. Each isotope below has VASP's error in a for the worst test with s-like spin, and for the worst with pure p or d spin, whose a comes from polarisation alone, where there was such a test. Those errors are percentages of the all-electron HSE06 value, and a positive one lies on the side away from zero. With p or d spin, much of r²SCAN's and PBEsol's difference from HSE06 in a is this error in the core's treatment, so b and the atoms' spins compare the functionals more fairly. The field gradients weren't tested in that way. Quadrupole couplings of B, Zn, Ga, Ge and In may be somewhat off. Searching 61 defects again, with three times the random moves, found a lower state at 7 of their 183 stable charges (4%).", "definitions": "Couplings are for H = S·A·I, with the state's whole spin S, and include the sign of the isotope's magnetic moment. The isotropic part a is the contact term. The axial part b is half of the dipolar principal value of largest size, so an axial tensor has a + 2b along its axis and a − b across it. At g = 2, 28.0 MHz splits a line by 1 mT. Vzz is the electric field gradient's principal value of largest size, and η is |Vxx − Vyy|/|Vzz|. In the methods other than HSE06, b and Vzz are from the principal values whose axes lie nearest to HSE06's. An atom's spin is the net spin, in electrons, of all the space that is nearer to it than to any other atom, so a vacancy's is shared among its neighbours. The parts by angular momentum are those within its PAW sphere, which misses much of a diffuse orbital and can take in some of a neighbour's. Places are in Å from the defect's middle. They and the axes are in the Cartesian frame of the primitive cell below. A small v is a vacancy.", "notes": ["No mesh was run in this host to show the one k-point's error. In most centres in 4H-SiC a mesh moves some shell's coupling by over a tenth in PBEsol, so some here are probably as rough."], "structure_in_HSE06": {"in_words": "A 4-fold site of C is empty. A 4-fold site of C is empty. The two empty sites are 3.08 Å apart. Of the host's other atoms, these have drawn together: Si–Si from 3.08 to 2.38 Å.", "atoms_as_element_x_y_z_spin": ["Si 0.51 0.91 -0.51 0.10", "Si -0.11 -1.06 -2.15 0.23", "Si 2.15 -1.06 0.11 0.23", "Si -0.02 -1.13 2.22 0.00", "Si -2.22 -1.13 0.02 0.00", "Si -2.23 1.07 2.23 -0.01", "Si 2.17 1.25 -2.17 0.02"]}, "spin_on_all_atoms_by_element": {"HSE06": {"C": 0.35, "Si": 0.65}, "DD-PBE0": {"C": 0.35, "Si": 0.65}, "r²SCAN": {"C": 0.35, "Si": 0.65}, "PBEsol": {"C": 0.35, "Si": 0.65}}, "isotopes": {"²⁹Si": {"I": "1/2", "γ/2π_MHz/T": -8.465, "natural_abundance_percent": 4.6832, "tests_on_radicals": {"with s-like spin": {"all_electron_a_in_HSE06_MHz": -416, "VASP's_error_percent": {"HSE06": 1, "r²SCAN": -5, "PBEsol": 2}}, "with pure p spin": {"all_electron_a_in_HSE06_MHz": -145, "VASP's_error_percent": {"HSE06": 3, "r²SCAN": -15, "PBEsol": 8}}, "VASP's_error_in_b_in_HSE06_percent": -1}}, "¹³C": {"I": "1/2", "γ/2π_MHz/T": 10.708, "natural_abundance_percent": 1.07, "tests_on_radicals": {"with s-like spin": {"all_electron_a_in_HSE06_MHz": 288, "VASP's_error_percent": {"HSE06": 1, "r²SCAN": 9, "PBEsol": 5}}, "with pure p spin": {"all_electron_a_in_HSE06_MHz": 83.2, "VASP's_error_percent": {"HSE06": 5, "PBEsol": 19}}, "VASP's_error_in_b_in_HSE06_percent": 3}}}, "about_the_shells": "No symmetry was imposed on the runs. The approximate point group has those of the crystal's operations that keep the nearby atoms within 0.07 Å (0.2 Å in a flexible network, if its bonds match), and the main spins and their couplings within 15%, in HSE06 or on a mesh if one was run. Spins and tensors are averaged over it, since the supercell and its k-point often have less symmetry than the defect. Where they split like nuclei by more than that, the group found is too low. A shell is the nuclei of one element that lie about as far from the defect's middle and whose principal values match within about 5% of the largest, by symmetry or by chance. Its values are their mean, and its place, neighbours and axis are those of one of them. Only the defect's own atoms, those with the most spin and the most strongly coupled are given, and none that lies nearly as close to the defect's image in the next cell. The values are for one frozen structure, whose spin can be gathered on fewer atoms than ESR finds. A real centre that hops or tunnels between like distortions shows their average, and one on another of the host's sites may differ.", "approximate_point_group": "Cs", "shells": [{"nucleus": "²⁹Si", "count": 2, "role": "the one with the most spin in HSE06", "place_Å": "2.15 -1.06 0.11", "neighbours": "3 C at 1.87 to 1.91 Å and 1 Si at 2.63 Å", "spin_on_each_atom": {"HSE06": 0.229, "DD-PBE0": 0.22, "r²SCAN": 0.225, "PBEsol": 0.169}, "spin_in_its_sphere_in_HSE06": {"s": 0.025, "p": 0.087, "d": 0.007}, "isotropic_a_MHz": {"DD-PBE0": -210, "r²SCAN": -235}, "axial_b_MHz": {"HSE06": -29.9, "DD-PBE0": -28.8, "r²SCAN": -29.0, "PBEsol": -21.8}, "principal_values_in_HSE06_MHz": [-281, -192, -190], "axis_of_b_in_HSE06": "-0.59 0.64 -0.49"}, {"nucleus": "²⁹Si", "count": 1, "place_Å": "0.51 0.91 -0.51", "from_the_nearest_atom_with_the_most_spin_Å": 2.63, "neighbours": "2 C at 2.02 Å and 3 Si at 2.38 to 2.63 Å", "spin_on_each_atom": {"HSE06": 0.099, "DD-PBE0": 0.104, "r²SCAN": 0.097, "PBEsol": 0.103}, "spin_in_its_sphere_in_HSE06": {"s": -0.011, "p": 0.001, "d": 0.029}, "isotropic_a_MHz": {"DD-PBE0": 82.5, "r²SCAN": 88.2}, "axial_b_MHz": {"HSE06": -8.63, "DD-PBE0": -8.26, "r²SCAN": -9.09, "PBEsol": -6.57}, "principal_values_in_HSE06_MHz": [115, 103, 83.0], "axis_of_b_in_HSE06": "0.71 0.00 0.71"}, {"nucleus": "¹³C", "count": 2, "place_Å": "1.14 2.10 1.00", "from_the_nearest_atom_with_the_most_spin_Å": 3.43, "neighbours": "4 Si at 1.87 to 2.02 Å", "spin_on_each_atom": {"HSE06": 0.048, "DD-PBE0": 0.047, "r²SCAN": 0.048, "PBEsol": 0.04}, "spin_in_its_sphere_in_HSE06": {"s": 0.006, "p": 0.025}, "isotropic_a_MHz": {"DD-PBE0": 37.9, "r²SCAN": 42.1}, "core's_part_of_a_in_HSE06_MHz": -4.32, "axial_b_MHz": {"HSE06": 4.53, "DD-PBE0": 4.48, "r²SCAN": 4.56, "PBEsol": 3.49}, "principal_values_in_HSE06_MHz": [47.3, 33.9, 33.5], "axis_of_b_in_HSE06": "0.51 0.61 0.61"}, {"nucleus": "¹³C", "count": 2, "place_Å": "3.30 0.01 1.11", "from_the_nearest_atom_with_the_most_spin_Å": 1.87, "neighbours": "4 Si at 1.87 to 1.90 Å", "spin_on_each_atom": {"HSE06": 0.057, "DD-PBE0": 0.057, "r²SCAN": 0.057, "PBEsol": 0.049}, "spin_in_its_sphere_in_HSE06": {"s": 0.005, "p": 0.029}, "isotropic_a_MHz": {"DD-PBE0": 25.2, "r²SCAN": 31.4}, "core's_part_of_a_in_HSE06_MHz": -5.62, "axial_b_MHz": {"HSE06": 5.69, "DD-PBE0": 5.67, "r²SCAN": 5.89, "PBEsol": 4.77}, "principal_values_in_HSE06_MHz": [38.2, 21.2, 20.9], "axis_of_b_in_HSE06": "0.73 0.10 0.68"}, {"nucleus": "²⁹Si", "count": 2, "place_Å": "-2.19 -1.09 -4.37", "from_the_nearest_atom_with_the_most_spin_Å": 3.05, "neighbours": "4 C at 1.88 to 1.89 Å", "spin_on_each_atom": {"HSE06": 0.014, "DD-PBE0": 0.014, "r²SCAN": 0.014, "PBEsol": 0.013}, "spin_in_its_sphere_in_HSE06": {"s": 0.002, "p": 0.006, "d": 0.003}, "isotropic_a_MHz": {"DD-PBE0": -16.7}, "axial_b_MHz": {"HSE06": -2.39, "DD-PBE0": -2.37, "r²SCAN": -2.46, "PBEsol": -1.98}, "principal_values_in_HSE06_MHz": [-21.6, -14.7, -14.2], "axis_of_b_in_HSE06": "0.53 0.71 0.47"}, {"nucleus": "¹³C", "count": 2, "place_Å": "1.05 -2.19 1.12", "from_the_nearest_atom_with_the_most_spin_Å": 1.87, "neighbours": "4 Si at 1.87 to 1.90 Å", "spin_on_each_atom": {"HSE06": 0.02, "DD-PBE0": 0.02, "r²SCAN": 0.02, "PBEsol": 0.018}, "spin_in_its_sphere_in_HSE06": {"s": 0.002, "p": 0.009}, "isotropic_a_MHz": {"r²SCAN": 13.0}, "core's_part_of_a_in_HSE06_MHz": -1.78, "axial_b_MHz": {"HSE06": 2.11, "DD-PBE0": 2.08, "r²SCAN": 2.07, "PBEsol": 1.56}, "principal_values_in_HSE06_MHz": [15.5, 9.4, 9.0], "axis_of_b_in_HSE06": "-0.18 0.73 -0.65"}, {"nucleus": "²⁹Si", "count": 2, "place_Å": "-2.20 -3.28 -2.17", "from_the_nearest_atom_with_the_most_spin_Å": 3.06, "neighbours": "4 C at 1.88 to 1.90 Å", "spin_on_each_atom": {"HSE06": 0.007, "DD-PBE0": 0.008, "r²SCAN": 0.007, "PBEsol": 0.009}, "spin_in_its_sphere_in_HSE06": {"s": 0.001, "p": 0.003, "d": 0.001}, "isotropic_a_MHz": {"DD-PBE0": -7.76, "r²SCAN": -8.06}, "axial_b_MHz": {"HSE06": -1.21, "DD-PBE0": -1.22, "r²SCAN": -1.21, "PBEsol": -1.25}, "principal_values_in_HSE06_MHz": [-10.4, -6.85, -6.69], "axis_of_b_in_HSE06": "0.55 0.48 0.69"}, {"nucleus": "²⁹Si", "count": 2, "place_Å": "4.34 -3.25 0.01", "from_the_nearest_atom_with_the_most_spin_Å": 3.1, "neighbours": "4 C at 1.88 to 1.92 Å", "spin_on_each_atom": {"HSE06": 0.005, "DD-PBE0": 0.005, "r²SCAN": 0.005, "PBEsol": 0.005}, "spin_in_its_sphere_in_HSE06": {"s": 0.001, "p": 0.002, "d": 0.001}, "isotropic_a_MHz": {"r²SCAN": -8.63}, "axial_b_MHz": {"HSE06": -0.9, "DD-PBE0": -0.88, "r²SCAN": -0.84, "PBEsol": -0.57}, "principal_values_in_HSE06_MHz": [-10.2, -7.57, -7.48], "axis_of_b_in_HSE06": "0.54 -0.54 0.65"}], "agreement_between_methods": {"about": "Each is against HSE06. The overlap is 1 − Σ|s − s′|/Σ(|s| + |s′|) over all atoms, and is 1 where their spins are the same. The counts and the mean are over the shells above that have a principal value of 5 MHz or more in HSE06, and the mean is of the changes' sizes, in the principal value whose axis lies nearest to that of HSE06's largest.", "DD-PBE0": {"overlap_of_the_atoms'_spins": 0.98, "shells_with_the_same_sign_of_a": "8 of 8", "same_strongest_shell": true, "mean_change_in_the_largest_principal_value_percent": 4}, "r²SCAN": {"overlap_of_the_atoms'_spins": 0.98, "shells_with_the_same_sign_of_a": "8 of 8", "same_strongest_shell": true, "mean_change_in_the_largest_principal_value_percent": 7}, "PBEsol": {"overlap_of_the_atoms'_spins": 0.83, "shells_with_the_same_sign_of_a": "8 of 8", "same_strongest_shell": true, "mean_change_in_the_largest_principal_value_percent": 25}}, "host_crystal": {"space_group": "F-43m", "primitive_cell_Å": ["2.1783 -2.1783 0.0000", "-2.1783 0.0000 -2.1783", "2.1783 2.1783 0.0000"], "supercell_matrix": [[-3, 0, 3], [-3, 0, -3], [-3, -6, -3]], "nearest_image_Å": 13.1}, "run_times": ["a rough start in PBEsol or PBEsol+U, an HSE06 relaxation, and the couplings in HSE06 and then in the three other methods, in VASP (214 atoms): 6,083 s on 16 vCPUs (AMD EPYC)."]}